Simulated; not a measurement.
{"reaction": "WO2Cl2 + H2 → WO2HCl + HCl", "what": "Exchange of Cl in dichlorodioxotungsten with H2, in the gas", "about": "Each species is calculated as one uncharged molecule in vacuum, in its lowest form found, whatever its form in a real solid, liquid or vapour. Molecules are chosen to fill series, and some have never been made.", "series": ["Exchange of X in WO2X2 with H2, in the gas", "Exchange of Cl in WO2Cl2 with a co-reactant, in the gas"], "method": {"program": "The DFT code, in Gaussian basis sets, with all electrons and scalar relativity (X2C).", "structures": "Shapes, conformers and spins were searched with the learned potential OrbMol-v2. The lowest few of each spin were then relaxed in PBE0-D3(BJ), which also gave the harmonic vibrations. That used x2c-TZVPPall on C and H, and the energies' basis on other atoms.", "energies": "Single points on those structures, each with a search for lower electronic states, in x2c-TZVPPall (quadruple zeta from K on) with added diffuse functions, and with no counterpoise correction. Open shells are unrestricted, and so is a singlet where that lowers it. Each species has the spin that is lowest in ωB97M-V, which is the main method. ωB97M(2) is a double hybrid.", "CCSD(T)": "On restricted Hartree–Fock orbitals, in x2c-TZVPPall, plus MP2's change on going to x2c-QZVPPall with added diffuse functions. Hf to Hg instead have cc-pwCVTZ-PP and cc-pwCVQZ-PP, with core potentials. The valence is correlated, with any shells just under it, and the rest is frozen. It isn't extrapolated to a complete basis.", "thermal_terms": "An ideal gas at 1 bar, of rigid rotors with PBE0-D3(BJ)'s unscaled harmonic vibrations. The entropy of modes under about 100 cm⁻¹ is damped by Grimme's formula. Only one conformer counts, so entropies and free energies of floppy molecules are rough. All the methods share these terms, and the spin–orbit shift.", "charges_and_bond_orders": "Intrinsic charges and spin populations come from the DFT code's own form of intrinsic atomic orbitals, and bond orders are Wiberg–Mayer indices in similar orbitals.", "spin_orbit_coupling": "Its shift is that of self-consistent two-component PBE0, in a triple-zeta basis with spin–orbit core potentials on heavy atoms. A light degenerate radical has its first-order lowering instead, and a free F, Cl or Br atom has its hydride's shift plus that lowering (an atom's from the DFT code's built-in PBE atom)."}, "check_against_measurements": "This reaction counts as unchecked, as the check had too few cases like it. On 30 measured exchange enthalpies (nearly all the mean, per ligand, of replacing all of a centre's halides, methyls or hydrides with HF or water), ωB97M-V is off by a mean of 5 kJ/mol (11%), and passes the marks that were set beforehand.", "check_of_the_search": "Of 139 random reactions that were searched again, with 2.5 times the effort and other random starts, 0 of 263 species and 2 of 32 saddles came out over 4 kJ/mol lower. The largest fall in a barrier was 41 kJ/mol (13%). The reaction enthalpies moved by a mean of 0.1 kJ/mol (0.04%). That leaves out 1 whose repeat hadn't ended.", "products_less_reactants": {"enthalpy_at_298_K_kJ_per_mol": {"ωB97M-V": 109.6, "PBE0-D3(BJ)": 115.6, "r²SCAN-D4": 128.8, "ωB97M(2)": 116.4, "CCSD(T)": 115.8}, "agreement": "The 5 values agree on its sign. They span 19 kJ/mol, or 18% of ωB97M-V's.", "its_parts_kJ_per_mol": {"ωB97M-V electronic energy": 106.4, "spin–orbit shift": -0.7, "PBE0-D3(BJ) zero-point energy": 6.9, "heating to 298 K": -3.1}, "PBE0-D3(BJ)_entropy_at_298_K_J_per_mol_K": 34, "ωB97M-V_Gibbs_energy_at_1_bar_kJ_per_mol": {"298 K": 100, "500 K": 93, "700 K": 88}, "D3(BJ)_dispersion's_part_of_PBE0's_value_kJ_per_mol": 4.0}, "barrier": {"path": "One step, in the reactant's spin, in which one molecule of the co-reactant binds to the centre, and passes a hydrogen to the leaving ligand's donor atom. No other mechanism was searched, and one may be faster.", "search": "It's the lowest found in 16 tries with the learned potential OrbMol-v2, refined in PBE0-D3(BJ). It was followed downhill to both sides in PBE0-D3(BJ) too.", "check_against_measurements": "This kind of step is unchecked, as the check had no such case. A check on 9 measured activation energies (of β-hydride elimination from alkyls of B, Al and Ga, and of the decay of SiH4, Si2H6 and GeH4) missed its marks, as only 5 gave a saddle in PBE0. With ωB97M-V added for such saddles, 9 of the same cases give one, and ωB97M-V is off by a mean of 10 kJ/mol (6.3%), and most on Si2H6, whose saddle lies under its products. Its changes between like molecules are 83% off, and too few are clear for a verdict.", "from_the_separate_reactants_to_the_saddle_without_tunnelling": {"enthalpy_at_298_K_kJ_per_mol": {"ωB97M-V": 147.4, "PBE0-D3(BJ)": 135.6, "r²SCAN-D4": 141.5, "ωB97M(2)": 147.1, "CCSD(T)": 150.2}, "agreement": "The 5 values agree on its sign. They span 15 kJ/mol, or 10% of ωB97M-V's.", "its_parts_kJ_per_mol": {"ωB97M-V electronic energy": 146.5, "spin–orbit shift": 0.2, "PBE0-D3(BJ) zero-point energy": 7.7, "heating to 298 K": -7.0}, "PBE0-D3(BJ)_entropy_at_298_K_J_per_mol_K": -112, "ωB97M-V_Gibbs_energy_at_1_bar_kJ_per_mol": {"298 K": 181, "500 K": 205, "700 K": 230}, "D3(BJ)_dispersion's_part_of_PBE0's_value_kJ_per_mol": -4.6}, "saddle_in_PBE0-D3(BJ)": {"imaginary_wavenumber_cm⁻¹": 358, "breaking": [{"bond": "H–H", "length_Å": 1.18, "order": 0.24}, {"bond": "W–Cl", "length_Å": 2.681, "order": 0.34}], "forming": [{"bond": "Cl–H", "length_Å": 1.423, "order": 0.6}, {"bond": "W–H", "length_Å": 1.796, "order": 0.49}], "moving_hydrogen's_intrinsic_charge_e": 0.2, "centre's_intrinsic_charge_e": 1.59, "atoms_Å": "W 0.000 0.000 0.000; O 0.114 1.619 -0.457; O -1.413 -0.166 0.905; Cl 2.100 -1.662 0.114; Cl -0.358 -1.171 -1.926; H 1.046 0.197 1.446; H 1.756 -0.667 1.071"}}, "rates": {"method": "Transition-state theory for this one path, with no tunnelling or recrossing, for a free precursor molecule in 100 Pa of the co-reactant. It's capped where the step or its reverse would outrun the collisions of hard spheres 5 Å across. It's the forward rate alone, in the high-pressure limit, so a small molecule at a reactor's pressure can be far slower, and a surface far faster. The rates aren't checked against measurements, and an error of 10 kJ/mol changes one 8-fold at 300 °C. The methods share their entropies, whose error can be tenfold too, and isn't in the spread.", "200 °C": {"log10_of_the_rate_per_s": {"ωB97M-V": -12.3, "PBE0-D3(BJ)": -11.0, "r²SCAN-D4": -11.6, "ωB97M(2)": -12.3, "CCSD(T)": -12.6}, "spread_across_methods_in_powers_of_ten": 1.6, "in_ωB97M-V": {"set_by": "the saddle", "ΔH_kJ_per_mol": 145, "log10_of_the_prefactor_of_exp(−ΔH/RT)_per_s": 3.7}}, "300 °C": {"log10_of_the_rate_per_s": {"ωB97M-V": -9.5, "PBE0-D3(BJ)": -8.4, "r²SCAN-D4": -8.9, "ωB97M(2)": -9.4, "CCSD(T)": -9.7}, "spread_across_methods_in_powers_of_ten": 1.3, "in_ωB97M-V": {"set_by": "the saddle", "ΔH_kJ_per_mol": 144, "log10_of_the_prefactor_of_exp(−ΔH/RT)_per_s": 3.7}}, "400 °C": {"log10_of_the_rate_per_s": {"ωB97M-V": -7.5, "PBE0-D3(BJ)": -6.5, "r²SCAN-D4": -7.0, "ωB97M(2)": -7.4, "CCSD(T)": -7.7}, "spread_across_methods_in_powers_of_ten": 1.1, "in_ωB97M-V": {"set_by": "the saddle", "ΔH_kJ_per_mol": 143, "log10_of_the_prefactor_of_exp(−ΔH/RT)_per_s": 3.7}}}, "species": [{"species": "WO2Cl2", "name": "dichlorodioxotungsten", "formula": "Cl2O2W", "spin": "singlet", "starts_relaxed": {"by the learned potential": 16, "by DFT, until clearly higher": 3}, "in_PBE0-D3(BJ)": {"bonds_to_the_centre": [{"ligand": "O", "count": 2, "distances_Å": {"W–O": 1.687}, "bond_order": 1.84, "relaxed_force_constant_N_per_m": 936, "ligand's_intrinsic_charge_e": -0.53}, {"ligand": "Cl", "count": 2, "distances_Å": {"W–Cl": 2.245}, "bond_order": 0.9, "relaxed_force_constant_N_per_m": 306, "ligand's_intrinsic_charge_e": -0.31}], "angles_degrees": {"Cl–W–Cl": [113], "Cl–W–O": [109], "O–W–O": [107]}, "centre's_charge_e": {"intrinsic": 1.67, "Bader": 2.7}, "dipole_moment_D": 1.99, "highest_filled_level_eV": -9.7, "orbital_gap_eV": 6.4, "zero_point_energy_kJ_per_mol": 24.3, "entropy_at_298_K_J_per_mol_K": 344, "strongest_harmonic_infrared_bands_[cm⁻¹,km/mol]": [[168, 3], [236, 7], [433, 118], [1026, 164], [1073, 91]], "atoms_Å": "W 0.000 0.000 0.000; O -0.208 1.270 -1.090; O -0.888 0.390 1.380; Cl 2.172 -0.157 0.544; Cl -0.824 -1.885 -0.900"}}, {"species": "H2", "name": "hydrogen", "formula": "H2", "smiles": "[H][H]", "spin": "singlet"}, {"species": "WO2HCl", "name": "chlorohydridodioxotungsten", "formula": "HClO2W", "spin": "singlet", "starts_relaxed": {"by the learned potential": 16, "by DFT, until clearly higher": 3}, "in_PBE0-D3(BJ)": {"bonds_to_the_centre": [{"ligand": "O", "count": 2, "distances_Å": {"W–O": 1.686}, "bond_order": 1.88, "relaxed_force_constant_N_per_m": 938, "ligand's_intrinsic_charge_e": -0.53}, {"ligand": "H", "count": 1, "distances_Å": {"W–H": 1.709}, "bond_order": 0.8, "relaxed_force_constant_N_per_m": 243, "ligand's_intrinsic_charge_e": -0.21}, {"ligand": "Cl", "count": 1, "distances_Å": {"W–Cl": 2.25}, "bond_order": 0.89, "relaxed_force_constant_N_per_m": 297, "ligand's_intrinsic_charge_e": -0.33}], "angles_degrees": {"Cl–W–H": [113], "Cl–W–O": [114], "H–W–O": [103], "O–W–O": [108]}, "centre's_charge_e": {"intrinsic": 1.61, "Bader": 2.58}, "dipole_moment_D": 2.2, "highest_filled_level_eV": -9.66, "orbital_gap_eV": 6.26, "zero_point_energy_kJ_per_mol": 39.6, "entropy_at_298_K_J_per_mol_K": 321, "strongest_harmonic_infrared_bands_[cm⁻¹,km/mol]": [[176, 16], [429, 44], [1031, 177], [1080, 82], [2050, 61]], "atoms_Å": "W 0.000 0.000 0.000; O 0.587 -1.580 0.060; O 0.230 0.592 -1.562; H 1.156 0.870 0.910; Cl -2.094 0.244 0.787"}}, {"species": "HCl", "name": "hydrogen chloride", "formula": "HCl", "smiles": "Cl", "spin": "singlet"}], "run_times": ["search over shapes, conformers and spins, with the learned potential OrbMol-v2, 4 runs (2 to 5 atoms): 9 to 12 s each on 4 vCPUs (AMD EPYC).", "PBE0-D3(BJ) relaxations and vibrations, in the DFT code, 4 runs (2 to 5 atoms): 3 to 298 s each on 4 vCPUs (AMD EPYC).", "single points in four functionals, with PBE0's charges and bond orders, in the DFT code, 5 runs (2 to 7 atoms): 8 to 61 s each on 4 vCPUs (AMD EPYC).", "PBE0 single points without and with spin–orbit coupling, in the DFT code, 5 runs (2 to 7 atoms): 3 to 7 s each on 4 vCPUs (AMD EPYC).", "CCSD(T) in a triple-zeta basis, and MP2 in a quadruple-zeta one, in the DFT code, 2 runs (5 to 7 atoms): 21 to 27 s each on 16 vCPUs (AMD EPYC).", "CCSD(T) in a triple-zeta basis, and MP2 in a quadruple-zeta one, in the DFT code, 2 runs (2 atoms): 3 s each on 4 vCPUs (AMD EPYC).", "CCSD(T) in a triple-zeta basis, and MP2 in a quadruple-zeta one, in the DFT code (5 atoms): 20 s on 8 vCPUs (AMD EPYC).", "search for the saddle point, with the learned potential OrbMol-v2 (7 atoms): 52 s on 4 vCPUs (AMD EPYC).", "PBE0-D3(BJ) saddle search and vibrations, in the DFT code (7 atoms): 496 s on 4 vCPUs (AMD EPYC)."]}